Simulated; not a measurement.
{"formula": "Ag2HgSiSe4", "space_group": "I-42m", "property": "shifts of the vibrations at Γ with pressure", "method": {"name": "harmonic modes at Γ, from force constants by displacements in r²SCAN+rVV10, in cells with 1% less and more volume, with the shape and atoms relaxed", "program": "The DFT code, with our own scripts for the modes and their slopes", "known_error": "In our tests on 14 insulators without moments, half of 62 measured slopes, all under 10 cm⁻¹ per GPa, were met within 0.4, and nine in ten within 1.1."}, "notes": ["A Grüneisen parameter is −d ln ν/d ln V, and a slope is that times the frequency over the bulk modulus, both at zero pressure and 0 K.", "Under 50 cm⁻¹ neither a Grüneisen parameter nor a slope counts as a value, since a small error in the forces can change them much.", "In our tests, two codes' Grüneisen parameters differed by up to 0.15 for lines above 170 cm⁻¹, and mostly by up to 0.4 for those from 90 to 150, and none under 90 was compared. For a line near 90 cm⁻¹ that pressure softens fast, they were −5.9 and −4.4.", "Polar modes are taken at their transverse frequencies.", "Wavevectors q are in the reciprocal axes of the conventional cell.", "The values leave out spin–orbit coupling.", "The remaining notes are on the crystal's structure and ground state.", "r²SCAN+rVV10 puts Cu's and Ag's filled d levels too high, so such a compound's gap is typically 0.6 to 1.1 eV too narrow, and can close."], "caution": "Some of these results are doubtful; see the notes after them.", "structure": {"cell": {"a": 5.823, "c": 11.99}, "sites": [["Ag", "4d", 0, 0.5, 0.25], ["Hg", "2a", 0, 0, 0], ["Si", "2b", 0, 0, 0.5], ["Se", "8i", 0.2201, 0.2201, 0.3835]], "relaxed_in": "r²SCAN+rVV10", "starting_structure": "a calculated one, made by putting other elements into a structure from the Materials Project or the Crystallography Open Database and relaxing it with the learned potential PET-OMat"}, "values": {"highest_mode_slope_cm-1_per_GPa": 7.9, "highest_mode_gruneisen_parameter": 1.11, "least_gruneisen_parameter_of_modes_from_50_cm-1": 0.3, "modes": [{"frequency_cm-1": 8, "symmetry": "E", "allowed_in": "Raman and infrared", "gruneisen_parameter": null, "slope_cm-1_per_GPa": null, "kinetic_energy_and_motion": "Hg 42%, Ag 36%, Se 22%"}, {"frequency_cm-1": 34, "symmetry": "B1", "allowed_in": "Raman", "gruneisen_parameter": null, "slope_cm-1_per_GPa": null, "kinetic_energy_and_motion": "Ag 77%, Se 23%"}, {"frequency_cm-1": 41, "symmetry": "B2", "allowed_in": "Raman and infrared", "gruneisen_parameter": null, "slope_cm-1_per_GPa": null, "kinetic_energy_and_motion": "Hg 65%, Se 20%"}, {"frequency_cm-1": 60, "symmetry": "E", "allowed_in": "Raman and infrared", "gruneisen_parameter": 0.3, "slope_cm-1_per_GPa": 0.3, "kinetic_energy_and_motion": "Ag 77%, Se 19%"}, {"frequency_cm-1": 110, "symmetry": "E", "allowed_in": "Raman and infrared", "gruneisen_parameter": 2.4, "slope_cm-1_per_GPa": 4.5, "kinetic_energy_and_motion": "Se 45%, Ag 26%, Hg 24%; stretches Hg–Se and Ag–Se"}, {"frequency_cm-1": 127, "symmetry": "B2", "allowed_in": "Raman and infrared", "gruneisen_parameter": 2.6, "slope_cm-1_per_GPa": 5.8, "kinetic_energy_and_motion": "Ag 63%, Se 33%; stretches Ag–Se"}, {"frequency_cm-1": 150, "symmetry": "A2", "allowed_in": "neither Raman nor infrared", "gruneisen_parameter": 1.8, "slope_cm-1_per_GPa": 4.7, "kinetic_energy_and_motion": "Se 100%; turns SiSe₄ groups"}, {"frequency_cm-1": 158, "symmetry": "E", "allowed_in": "Raman and infrared", "gruneisen_parameter": 2.2, "slope_cm-1_per_GPa": 6.1, "kinetic_energy_and_motion": "Se 77%, Ag 16%; turns SiSe₄ groups"}, {"frequency_cm-1": 167, "symmetry": "A1", "allowed_in": "Raman", "gruneisen_parameter": 1.5, "slope_cm-1_per_GPa": 4.2, "kinetic_energy_and_motion": "Se 100%; bends SiSe₄ groups"}, {"frequency_cm-1": 172, "symmetry": "B2", "allowed_in": "Raman and infrared", "gruneisen_parameter": 1.2, "slope_cm-1_per_GPa": 3.6, "kinetic_energy_and_motion": "Se 89%; bends SiSe₄ groups"}, {"frequency_cm-1": 172, "symmetry": "E", "allowed_in": "Raman and infrared", "gruneisen_parameter": 1.41, "slope_cm-1_per_GPa": 4.2, "kinetic_energy_and_motion": "Se 80%, Ag 16%; bends SiSe₄ groups"}, {"frequency_cm-1": 190, "symmetry": "B1", "allowed_in": "Raman", "gruneisen_parameter": 1.9, "slope_cm-1_per_GPa": 6.2, "kinetic_energy_and_motion": "Se 77%, Ag 23%; bends SiSe₄ groups"}, {"frequency_cm-1": 219, "symmetry": "A1", "allowed_in": "Raman", "gruneisen_parameter": 1.17, "slope_cm-1_per_GPa": 4.4, "kinetic_energy_and_motion": "Se 100%; stretches Si–Se symmetrically"}, {"frequency_cm-1": 377, "symmetry": "E", "allowed_in": "Raman and infrared", "gruneisen_parameter": 1.02, "slope_cm-1_per_GPa": 6.7, "kinetic_energy_and_motion": "Si 83%, Se 16%; stretches Si–Se antisymmetrically"}, {"frequency_cm-1": 411, "symmetry": "B2", "allowed_in": "Raman and infrared", "gruneisen_parameter": 1.11, "slope_cm-1_per_GPa": 7.9, "kinetic_energy_and_motion": "Si 83%, Se 16%; stretches Si–Se antisymmetrically"}], "bulk_modulus_GPa": 58, "percent_change_of_axes_for_1_percent_of_volume": {"a": 0.35, "c": 0.29}}, "ground_state": {"method": "r²SCAN+rVV10", "program": "dft", "energy_above_hull_meV_per_atom": 29, "magnetic_order": "none"}, "notes_on_the_results": {"notes": ["The line at 8 cm⁻¹ would turn imaginary within the range of volume, so its slope holds only close to the relaxed crystal.", "The lowest frequency is too near zero to tell whether the crystal would distort, since for such a vibration a real one under 20 cm⁻¹ can't be told from an imaginary one.", "Its harmonic spectrum, by frozen waves, has a mode of 13i cm⁻¹ at the zone-boundary point q = (0, 0, 1), so the crystal may distort at 0 K, and all of this is for the undistorted structure."]}, "run_times": {"this_property": ["r²SCAN+rVV10 relaxation in a fixed cell, 5 runs (8 atoms, 200 k-points): from 7 s (1 step) to 13 s (3 steps) on 16 vCPUs (AMD EPYC), summing to 47 s.", "r²SCAN+rVV10 finite-difference Γ-point phonons with their ground state, 4 runs (8 atoms): from 74 s (200 k-points) to 5.2 min (800 k-points) on 16 vCPUs (AMD EPYC), summing to 14 min.", "Together these used 3.9 vCPU-hours."]}}